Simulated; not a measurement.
{"formula": "BaO", "space_group": "P6_3/mmc", "property": "point defect", "of": {"defect": "N on O's site"}, "method": {"name": "HSE06 supercell at one k-point, with the atoms held where r²SCAN left them after a search in PBEsol, and corrected for its size", "program": "VASP 6.6.1, with our DFT code for the band gap and the permittivities, and pydefect 0.10.1 for the correction", "known_error": "Only two deep acceptors' levels were checked, which were 0.06 and 0.13 eV deeper than measured."}, "notes": ["Charges from +3 to −1 were calculated, in a supercell of 48 atoms whose images lie 10.1 Å apart. There, at one mean-value k-point, away from Γ, VASP relaxed 16 defect structures with PBEsol, and then, with r²SCAN, the best at each charge that the defect held. A relaxation stops, often at its first step in the second functional, once it is predicted to gain under 4 meV more in the first or 8 meV in the second, and that gain is counted. One that runs out of steps may have up to 50 meV left. The size correction (after Kumagai and Oba) uses a static permittivity of 16 to 38 by axis.", "Only the nearest neighbours are listed, so longer bonds may be left out.", "The remaining notes are on the crystal's structure and ground state.", "A real form can lie above another if it is made at high pressure or temperature. DFT can also misrank two forms, as r²SCAN puts rutile above anatase, and hcp Co above bcc.", "The gap in r²SCAN is typically 20 to 30% too narrow, by our tests."], "caution": "Some of these results are doubtful; see the notes after them.", "structure": {"cell": {"a": 3.787, "c": 6.616}, "sites": [["Ba", "2c", "1/3", "2/3", 0.25], ["O", "2a", 0, 0, 0]], "relaxed_in": "r²SCAN", "starting_structure": "a calculated one from the Materials Project"}, "values": {"host_band_gap_eV": 3.81, "stable_charges": null, "transition_levels": [{"charges": "+2/0", "above_valence_band_eV": null, "below_conduction_band_eV": null}, {"charges": "0/-1", "above_valence_band_eV": 2.12, "below_conduction_band_eV": 1.69}]}, "ground_state": {"method": "r²SCAN", "program": "our DFT code", "energy_above_hull_meV_per_atom": 15, "magnetic_order": "none"}, "notes_on_the_results": {"notes": ["VASP then ran HSE06 on five of the defect's structures and on the perfect cell, with the atoms held. Those are the states that were stable in r²SCAN or might become so, and the hybrid hasn't tested any other charge. The valence-band top is the perfect cell's highest level, moved by r²SCAN's step from its k-point to the true top, and the gap of 3.8 eV is HSE06's by our DFT code.", "The study in r²SCAN has these doubts. The closed shell at a charge of +1 came out unstable beside a stable open one, from whose structure it wasn't started. So a lower form or spin of it may have been missed, and its energy and levels aren't settled. The hybrid ran only on its structures, so a level beside a charge of +1 isn't settled here either.", "As the Fermi level rises through the gap, the defect's charge seems to go from +2 to 0, then −1. (+2/0) isn't settled, and came out 1.27 eV above the valence-band top and 2.53 eV below the conduction-band bottom. It takes more than one electron at once (negative U), and there the charge +1 lies 0.22 eV higher. (0/−1) lies 2.12 eV above the valence-band top and 1.69 eV below the conduction-band bottom.", "Counting from the valence-band top, the study from r²SCAN's energies, in the same gap, has (+2/0) at 1.13 eV; (0/−1) at 2.13 eV. Not all of that study's levels are settled.", "At a charge of −1, it has 6 Ba at 2.72 Å and 2 O at 3.38 Å, where O had 6 Ba at 2.74 Å and 2 O at 3.31 Å. At a charge of 0, with one unpaired electron and 80% of the atoms' spin on one N, it has 6 Ba at 2.72 to 2.83 Å and 2 O at 3.31 Å, where O had 6 Ba at 2.74 Å and 2 O at 3.31 Å. At a charge of +2, with one unpaired electron and 67% of the atoms' spin on one N, it has 1 O at 1.40 Å and 3 Ba at 2.74 to 2.81 Å, where O had 6 Ba at 2.74 Å and 2 O at 3.31 Å, and lies 0.5 Å off the site, and one O atom has moved 1.4 Å towards the defect's site.", "At a charge of +3, HSE06 leaves a force of 2.0 eV/Å, net of any in the perfect cell, on an atom of a localised state that misses being stable by 0.46 eV, so that state might gain up to some tenths of an eV by relaxing.", "HSE06 often makes so wide a gap too narrow, by a few tenths of an eV or, in the widest, by over 2 eV, so levels may lie further from one edge or both than is given, and one just inside the true gap may be missed.", "The remaining notes are on the crystal's structure and ground state.", "The crystal lies 15 meV per atom above another structure of this formula, a measured one (COD 9008599) in space group Fm-3m."]}, "run_times": {"this_property": ["Our DFT code, r²SCAN single point (4 atoms, 144 k-points): 4 s on 4 vCPUs (Intel Xeon).", "Our DFT code, HSE06 single point with band energies (4 atoms, 144 k-points, bands at 1 k-point): 7 s on 16 vCPUs (AMD EPYC).", "Our DFT code, r²SCAN single point with band energies (4 atoms, 320 k-points, bands at 4 k-points): 7 s on 4 vCPUs (Intel Xeon Platinum 8259CL).", "Our DFT code, r²SCAN DFPT Γ-point phonons, permittivity and Born charges with their ground state (4 atoms, 196 k-points, 196-point k-mesh for the density and further k-points of its own for the field's response): 15 s on 4 vCPUs (Intel Xeon 6975P-C).", "pydefect, finite-size charge corrections, 21 runs: 2 to 3 s each on 4 vCPUs (AMD EPYC), summing to 43 s.", "Its runs, timed or not, include those on the perfect crystal, and the semilocal search for the defect's structures."]}}